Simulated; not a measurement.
{"material": "amorphous Zr₉₀Hf₁₀ oxynitride with 9% N", "family": "amorphous high-κ oxides", "design": {"base": "Zr", "second": "Hf", "second_percent": 10, "third": null, "third_percent": 0, "fourth": null, "fourth_percent": 0, "nitrogen": 9}, "nominal_atomic_percent": {"Hf": 3.43, "N": 5.91, "O": 59.77, "Zr": 30.89}, "method": "One cell of this glass, which learned potentials quenched from the melt and DFT then relaxed. One cell's values scatter about the glass's. Springs kept the hot anions from pairing. So fast a quench leaves more disorder than a real glass has, and the composition may really crystallise or unmix. VASP then calculated the cells in r²SCAN+rVV10 at one k-point, without spin. A cell counts as relaxed if no force is over 0.15 eV/Å. A learned potential proposes how the ions follow a strain or a field, and directions in which it slides are pinned. That can leave one cell's modulus a fifth too high. The moduli are Voigt's averages, an upper bound. Neighbours are counted within 1.32 times the cation's usual distance to its three nearest anions, and their means are over the cations. The mean bond length averages each kind of bond's median. The formation energy is from the elements' crystals and molecules, whose runs had their own cutoff and k-meshes, with no correction. The electrons' responses are plain r²SCAN's. The spectrum is of independent electrons on a finer mesh, with the empty bands raised by HSE06's shift. Tauc's line is fitted where α is 30,000 to 200,000 per cm, and no gap is given where it ends well below the cells' lowest transitions. The index is at 633 nm, from ε∞ in a finite field, with that spectrum's dispersion.", "check_against_measurements": {"summary": "Against measurements on dense films and bulk glasses of oxides and oxynitrides, this method's mean error, and its root-mean-square error in a change, were: density 1% low and 5% (45 cases); Young's modulus 18% low and 21% (29 cases); index 1% high and 3% (34 cases); dielectric constant κ 3% low and 37% (76 cases); Tauc gap 13% low and 23% (31 cases, and 1 with no value). Over amorphous materials of all sorts, they were 1% high and 2% for 50 bond lengths, and 1% high and 13% for 53 coordination numbers. No formation energy or thermal conductivity was compared.", "properties": {"density": {"bar": "met", "least_change_taken_as_resolved": "12%"}, "Young's modulus": {"bar": "missed, with an error in a change of 21% (23% among films), against a bar of 11% and 64% for predicting no change", "least_change_taken_as_resolved": "26%"}, "refractive index": {"bar": "missed, with an error in a change of 4.1% among films, against a bar of 3.5% and 19% for predicting no change", "least_change_taken_as_resolved": "7%"}, "dielectric constant κ": {"bar": "missed, with an error in a change of 37% (45% among films), against a bar of 15% and 90% for predicting no change", "least_change_taken_as_resolved": "57%"}, "Tauc gap": {"bar": "missed, with an error in a change of 23%, against a bar of 9% and 39% for predicting no change", "least_change_taken_as_resolved": "26%"}, "mean bond length": {"bar": "missed, with an error in a change of 2.7% among films, against a bar of 2% and 22% for predicting no change", "least_change_taken_as_resolved": "4%"}, "mean coordination number": {"bar": "missed, with an error in a change of 13% (15% among films), against a bar of 10% and 69% for predicting no change", "least_change_taken_as_resolved": "17%"}}}, "known_limit": "In the comparison with measurements, five of nine films with much La or Zr had a calculated κ of 1.6 to 1.8 times the measured one, though two of LaLuO₃ had a third too little. So a rise in κ that comes from adding either may not be real.", "atoms_in_the_cell": {"Hf": 4, "N": 6, "O": 61, "Zr": 31}, "density_g_per_cm3": 5.828, "youngs_modulus_gpa": 135.132, "mean_coordination": 6.171, "mean_bond_length_angstrom": 2.133, "formation_energy_ev_per_atom": -3.437, "static_dielectric_constant": 21.865, "refractive_index": 2.243, "tauc_gap_ev": 3.79, "bulk_modulus_gpa": 122.484, "shear_modulus_gpa": 51.337, "electronic_dielectric_constant": 4.811, "hse06_gap_between_levels_at_gamma_ev": 3.521, "failures": [], "structure_from_the_learned_potential": {"cubic_cell_side_angstrom": 10.954, "positions_angstrom": {"Hf": [[9.03, 6.124, 0.224], [4.387, 7.654, 7.241], [10.916, 7.551, 2.789], [2.818, 2.554, 4.948]], "N": [[0.777, 9.313, 2.036], [5.305, 5.514, 3.372], [3.64, 1.714, 1.151], [3.277, 9.977, 3.244], [1.621, 7.891, 4.113], [3.963, 8.044, 9.267]], "O": [[3.549, 4.004, 6.232], [8.822, 2.269, 8.604], [3.243, 4.479, 0.777], [9.729, 8.525, 6.413], [2.341, 4.061, 3.477], [0.75, 3.312, 5.633], [1.457, 5.692, 5.374], [6.051, 8.759, 8.293], [8.181, 7.132, 7.948], [6.591, 3.529, 4.793], [3.944, 7.415, 2.673], [10.266, 4.63, 10.658], [5.883, 3.298, 7.439], [1.93, 5.604, 9.148], [3.401, 10.883, 8.566], [2.49, 6.972, 0.48], [0.515, 1.081, 1.306], [9.33, 7.705, 1.566], [5.311, 8.776, 5.791], [8.549, 1.631, 5.698], [10.729, 7.233, 10.107], [5.731, 7.042, 0.257], [6.503, 2.316, 10.136], [5.507, 6.022, 7.739], [3.768, 2.838, 9.151], [0.608, 9.126, 8.307], [8.412, 5.284, 1.95], [10.126, 6.758, 4.499], [1.887, 9.462, 10.627], [2.695, 1.35, 6.595], [9.384, 4.358, 5.073], [1.306, 3.228, 0.031], [6.397, 0.249, 2.945], [5.6, 0.81, 6.124], [5.834, 4.198, 1.133], [10.819, 6.162, 7.192], [0.672, 5.784, 2.2], [4.189, 6.489, 5.492], [6.812, 8.345, 2.714], [8.393, 10.35, 7.862], [2.352, 7.432, 7.237], [9.187, 10.463, 1.677], [9.432, 10.014, 10.101], [7.91, 2.4, 2.883], [4.538, 1.942, 4.051], [7.01, 6.358, 5.311], [0.636, 0.81, 9.525], [8.464, 4.495, 7.313], [1.906, 1.367, 3.597], [10.711, 1.003, 6.967], [4.332, 9.97, 0.788], [10.289, 0.243, 3.98], [5.955, 0.369, 8.566], [8.09, 7.851, 10.351], [10.789, 3.092, 2.7], [0.968, 9.937, 5.86], [0.246, 3.487, 8.173], [9.156, 1.662, 0.14], [6.748, 10.223, 10.768], [7.684, 10.308, 5.173], [7.515, 5.276, 9.967]], "Zr": [[1.444, 4.842, 7.293], [9.769, 2.927, 6.612], [0.083, 4.557, 4.025], [2.824, 8.831, 1.548], [9.546, 8.47, 8.708], [6.99, 4.275, 2.808], [1.392, 10.278, 3.831], [4.755, 9.879, 9.77], [6.471, 7.008, 9.349], [0.154, 10.364, 0.288], [5.769, 7.511, 4.099], [8.87, 6.227, 6.218], [1.313, 5.278, 0.097], [4.44, 1.654, 7.734], [2.885, 6.146, 4.013], [0.724, 7.774, 5.969], [7.318, 3.649, 8.788], [7.888, 0.55, 9.684], [1.921, 2.568, 1.873], [4.607, 5.904, 1.366], [1.387, 0.081, 7.768], [7.837, 9.115, 1.192], [6.566, 10.137, 6.822], [1.928, 7.798, 9.375], [5.504, 4.752, 5.936], [9.605, 10.654, 5.817], [10.627, 2.577, 9.985], [4.482, 0.427, 2.535], [9.58, 1.415, 2.334], [6.769, 1.416, 4.532], [4.605, 2.957, 10.94]]}}, "structure_relaxed_by_dft": {"cubic_cell_side_angstrom": 10.945, "positions_angstrom": {"Hf": [[9.068, 6.089, 0.238], [4.373, 7.64, 7.263], [10.909, 7.535, 2.767], [2.772, 2.543, 4.927]], "N": [[0.821, 9.315, 2.035], [5.257, 5.499, 3.395], [3.629, 1.697, 1.092], [3.333, 9.891, 3.266], [1.602, 7.901, 4.122], [3.95, 8.054, 9.279]], "O": [[3.58, 3.937, 6.223], [8.806, 2.252, 8.584], [3.242, 4.434, 0.836], [9.683, 8.552, 6.329], [2.332, 4.039, 3.491], [0.752, 3.284, 5.607], [1.465, 5.68, 5.384], [6.023, 8.769, 8.277], [8.155, 7.156, 7.891], [6.614, 3.545, 4.803], [3.948, 7.41, 2.71], [10.202, 4.527, 10.68], [5.899, 3.305, 7.44], [1.988, 5.57, 9.136], [3.38, 10.916, 8.54], [2.646, 6.921, 0.513], [0.485, 1.119, 1.208], [9.3, 7.704, 1.59], [5.26, 8.79, 5.797], [8.547, 1.638, 5.658], [0.053, 6.987, 10.484], [5.81, 7.067, 0.297], [6.525, 2.323, 10.147], [5.514, 6.023, 7.772], [3.791, 2.89, 9.144], [0.494, 9.045, 8.359], [8.467, 5.268, 1.974], [10.13, 6.732, 4.482], [1.898, 9.441, 10.607], [2.647, 1.354, 6.578], [9.367, 4.35, 5.068], [1.32, 3.241, 10.925], [6.342, 0.276, 2.912], [5.556, 0.841, 6.106], [5.852, 4.224, 1.141], [10.797, 6.152, 7.205], [0.73, 5.773, 2.253], [4.163, 6.478, 5.525], [6.811, 8.345, 2.74], [8.347, 10.341, 7.836], [2.332, 7.443, 7.263], [9.15, 10.452, 1.681], [9.392, 10.049, 10.098], [7.894, 2.406, 2.871], [4.554, 1.981, 4.056], [6.985, 6.37, 5.306], [0.615, 0.77, 9.488], [8.461, 4.501, 7.308], [2.009, 1.313, 3.503], [10.687, 0.99, 6.937], [4.338, 9.985, 0.798], [10.329, 0.241, 3.942], [5.925, 0.405, 8.553], [8.197, 7.837, 10.291], [10.799, 3.072, 2.7], [0.988, 9.912, 5.898], [0.244, 3.47, 8.167], [9.098, 1.675, 0.149], [6.728, 10.17, 10.716], [7.634, 10.327, 5.152], [7.527, 5.296, 9.963]], "Zr": [[1.444, 4.831, 7.314], [9.762, 2.915, 6.61], [0.08, 4.545, 4.017], [2.864, 8.809, 1.518], [9.382, 8.66, 8.545], [6.992, 4.303, 2.836], [1.457, 10.205, 3.849], [4.724, 9.911, 9.763], [6.502, 7.032, 9.353], [0.156, 10.343, 0.26], [5.721, 7.546, 4.106], [8.855, 6.213, 6.182], [1.297, 5.303, 0.112], [4.412, 1.704, 7.703], [2.896, 6.101, 4.012], [0.709, 7.746, 5.976], [7.331, 3.67, 8.785], [7.832, 0.597, 9.714], [1.935, 2.591, 1.814], [4.603, 5.922, 1.353], [1.384, 0.062, 7.743], [7.816, 9.09, 1.189], [6.496, 10.156, 6.788], [1.905, 7.753, 9.391], [5.509, 4.758, 5.944], [9.586, 10.682, 5.731], [10.613, 2.555, 9.994], [4.411, 0.466, 2.57], [9.565, 1.424, 2.297], [6.734, 1.442, 4.499], [4.623, 2.974, 10.935]]}}, "run_times": ["melt and quench on the learned potential PET-MAD-S 1.6 (with VASP's single points, to correct its pressure), 6 runs (99 to 102 atoms): 6,177 to 6,622 s each on 4 vCPUs (AMD EPYC).", "r²SCAN+rVV10 relaxation in VASP, 6 runs (99 to 102 atoms): 284 to 1,037 s each on 16 vCPUs (AMD EPYC, Intel Xeon).", "r²SCAN response to a field in VASP, 4 runs (99 to 102 atoms): 997 to 2,695 s each on 16 vCPUs (AMD EPYC, Intel Xeon).", "r²SCAN+rVV10 force constants in VASP, 4 runs (99 to 102 atoms): 444 to 641 s each on 16 vCPUs (AMD EPYC, Intel Xeon).", "r²SCAN+rVV10 elastic constants in VASP, 6 runs (99 to 102 atoms): 710 to 1,204 s each on 16 vCPUs (AMD EPYC, Intel Xeon).", "HSE06 levels in VASP, 4 runs (99 to 102 atoms): 239 to 364 s each on 16 vCPUs (AMD EPYC, Intel Xeon).", "r²SCAN optical spectrum in VASP, 4 runs (99 to 102 atoms): 588 to 996 s each on 16 vCPUs (AMD EPYC)."]}